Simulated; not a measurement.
{"formula": "CaRuSn", "space_group": "P4/nmm", "property": "relaxed structure and formation energy", "method": {"name": "r²SCAN", "program": "dft", "known_error": "On alloys and other crystals with few anions or none in our tests, it missed measured formation enthalpies by 0.05 eV per atom and volumes by 1.5% on average. Its competing phases and elements may have used any of our builds. Put on one zero, their energies agreed within 0.13 meV per atom in nine of ten, but about one magnetic run in fifty ended in another state."}, "notes": ["A learned potential took the relaxation's first steps, and DFT finished it. No distortion of lower symmetry was looked for, except any that an order of spins or orbitals brings, so the crystal may be unstable against one.", "The values with spin–orbit coupling rest on a further run, with no atom moved. All the others leave it out.", "The hull is built from a list of measured and predicted phases of these elements, in the same method. Most of those were relaxed by a learned potential and then loosely by DFT, which in a few left the potential's cell as it was.", "In our tests the cohesive energies of 22 transition metals missed by 0.4 eV per atom on average, and a compound carries its elements' errors in proportion.", "The states at the Fermi level are averaged over about 0.1 eV.", "The formation energy is relative to fcc Ca, hcp Ru and grey Sn.", "Our list of phases has no other structure of this formula, so none was compared.", "r²SCAN puts grey tin, the reference for Sn, about 0.1 eV per atom too far below white tin, the metal (against the real difference in Mehl et al., arXiv:2010.07168). So a metal's formation energy can be about 0.1 eV too high for each Sn atom, as our fit to measured intermetallics also finds, with a wide scatter. That changes its energy above the hull only where elemental Sn is a competing phase."], "values": {"formation_energy_eV_per_atom": -0.45, "energy_above_hull_meV_per_atom": 49, "cohesive_energy_eV_per_atom": 4.33, "band_gap_eV": 0.0, "states_at_fermi_level_per_eV_per_atom": 0.3, "unenhanced_sommerfeld_coefficient_mJ_per_K2_per_mol_of_atoms": 0.71, "density_g_per_cm3": 6.06, "volume_Å3_per_atom": 23.72, "magnetic_order": "none", "formation_energy_with_spin_orbit_eV_per_atom": -0.45, "band_gap_with_spin_orbit_eV": 0.0, "states_at_fermi_level_with_spin_orbit_per_eV_per_atom": 0.31, "dimensions_of_bonding": 3, "is_polar": false, "nearest_neighbours_Å": {"Ru–Sn": 2.66, "Ca–Ru": 3.06}, "neighbours": {"Ca": "4 Ru at 3.06 Å and 6 Sn (4 at 3.29, 1 at 3.40 and 1 at 3.45 Å)", "Ru": "4 Sn at 2.66 Å and 4 Ca at 3.06 Å", "Sn": "4 Ru at 2.66 Å and 6 Ca (4 at 3.29, 1 at 3.40 and 1 at 3.45 Å)"}, "shortest_distances_of_other_pairs_Å": {"Ru–Ru": 3.22}, "lowest_mixture_of_other_formulas": [{"formula": "CaSn", "space_group": "Cmcm", "share_of_atoms": 0.667, "formation_energy_eV_per_atom": -0.75, "structure_is_from": "the Materials Project"}, {"formula": "Ru", "share_of_atoms": 0.333}], "energy_above_that_mixture_meV_per_atom": 49}, "structure": {"origin_choice": 2, "cell": {"a": 4.557, "c": 6.854}, "sites": [["Ca", "2c", 0.25, 0.25, 0.2971], ["Ru", "2a", 0.75, 0.25, 0], ["Sn", "2c", 0.25, 0.25, 0.8006]], "relaxed_in": "r²SCAN", "before_relaxation": {"source": "a calculated one from the Alexandria database", "space_group": "P4/nmm", "origin_choice": 2, "cell": {"a": 4.572, "c": 6.886}, "sites": [["Ca", "2c", 0.25, 0.25, 0.2981], ["Ru", "2a", 0.75, 0.25, 0], ["Sn", "2c", 0.25, 0.25, 0.7966]]}}, "notes_on_the_results": {"notes": ["No lower state came from starting with parallel spins."]}, "run_times": {"relaxation_and_ground_state": ["The learned potential PET-MAD, first guess at the structure, which DFT may not use (6 atoms): 14 s on 4 vCPUs (AMD EPYC).", "r²SCAN single point, 5 runs (6 atoms): from 7 s (216 k-points, light settings) to 13 s (640 k-points) on 4 vCPUs (Intel Xeon), summing to 49 s.", "r²SCAN relaxation (6 atoms, 256 k-points, 5 steps): 14 s on 4 vCPUs (Intel Xeon).", "r²SCAN single point with band energies (6 atoms, 288 k-points, bands at 157 k-points): 16 s on 4 vCPUs (Intel Xeon).", "r²SCAN single point with density of states (6 atoms, 245 k-points, 1,960-point k-mesh for the density of states): 14 s on 4 vCPUs (Intel Xeon).", "r²SCAN+SOC single point with density of states (6 atoms, 245 k-points, 1,960-point k-mesh for the density of states): 18 s on 16 vCPUs (Intel Xeon).", "Together these used 12 vCPU-minutes."]}}